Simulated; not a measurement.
{"formula": "AlSb2Te2BrCl4", "space_group": "C2/c", "property": "orbital make-up of the electronic states", "method": {"name": "r²SCAN+rVV10, with Löwdin's projections of the states", "program": "our DFT code", "known_error": "In our tests on 61 crystals, our DFT code and VASP agreed within 0.05 eV on a centre and 1 point on a share nine times in ten, but another choice of orbitals often changes a share by 10 to 60% of itself, and typically moves a centre by 0.1 eV, or by 0.3 for an early metal's d and 0.7 for a metal's p."}, "notes": ["Our DFT code projects the states on free atoms' orbitals, made orthogonal by Löwdin's method, and our own script averages over energy, so counts and shares are approximate.", "A shell's centre is the mean energy of the middle 80% of its filled states, over all its element's atoms, and its marks are the means around their 10% and 90% points. Its count includes its share of the bonds, so a formally empty shell has one too.", "Energies are from the valence-band top, and states are counted down to −17 eV. A shell may have gaps between its marks, so its centre is a mean and needn't be a level. Weight in a distant band can pull a mark far out, and the centre too.", "The shares of the highest filled and the lowest empty state are means over any states that are degenerate with them. Those within 0.3 eV can differ, since a flatter band nearby can outweigh that state.", "The rest of the states lies in shells that aren't named, such as most elements' outer s, or in no orbital, as between the atoms.", "These states are calculated without spin–orbit coupling, which would split Br 4p, Sb 5p and Te 5p.", "The remaining notes are on the crystal's structure and ground state.", "With spin–orbit coupling a gap in r²SCAN+rVV10 is usually too narrow, so it needn't be nearer the real one than the gap without."], "caution": "The crystal's structure or ground state is in some doubt; see the notes after the results.", "values": {"filled_shells": {"Al 3p": {"electrons_per_atom": 1.5, "centre_eV": null, "lower_mark_eV": null, "upper_mark_eV": -3.2}, "Sb 5s": {"electrons_per_atom": 1.9, "centre_eV": -8.44, "lower_mark_eV": -12.0, "upper_mark_eV": -2.3}, "Sb 5p": {"electrons_per_atom": 2.6, "centre_eV": null, "lower_mark_eV": null, "upper_mark_eV": -1.1}, "Te 5s": {"electrons_per_atom": 1.9, "centre_eV": -10.86, "lower_mark_eV": -12.6, "upper_mark_eV": -6.3}, "Te 5p": {"electrons_per_atom": 4.0, "centre_eV": -2.46, "lower_mark_eV": -6.2, "upper_mark_eV": -0.9}, "Br 4p": {"electrons_per_atom": 5.4, "centre_eV": -2.46, "lower_mark_eV": -4.5, "upper_mark_eV": -1.0}, "Cl 3p": {"electrons_per_atom": 5.5, "centre_eV": -2.87, "lower_mark_eV": -4.7, "upper_mark_eV": -1.7}}, "shares_within_0.3_eV_of_the_valence_band_top_percent": {"Te 5p": 37, "Br 4p": 28, "Sb 5p": 22, "Sb 5s": 9, "Cl 3p": 3, "the rest": 1}, "shares_within_0.3_eV_of_the_conduction_band_bottom_percent": {"Sb 5p": 56, "Te 5p": 22, "Te 5s": 4, "Sb 5s": 4, "Br 4p": 2, "Cl 3p": 2, "the rest": 10}, "shares_of_the_highest_filled_state_percent": {"Te 5p": 36, "Br 4p": 32, "Sb 5p": 20, "Sb 5s": 9, "Cl 3p": 2, "the rest": 1}, "shares_of_the_lowest_empty_state_percent": {"Sb 5p": 60, "Te 5p": 18, "Te 5s": 5, "Sb 5s": 4, "Cl 3p": 2, "the rest": 11}}, "structure": {"cell": {"a": 21.195, "b": 8.326, "c": 13.257, "beta": 98.77}, "sites": [["Al", "8f", 0.232, 0.1246, 0.1726], ["Sb", "8f", 0.0602, 0.3725, 0.1095], ["Sb", "8f", 0.0649, 0.1222, 0.6089], ["Te", "8f", 0.0714, 0.1266, 0.957], ["Te", "8f", 0.0768, 0.3764, 0.462], ["Br", "4e", 0, 0.1249, 0.25], ["Br", "4e", 0, 0.6248, 0.25], ["Cl", "8f", 0.1675, 0.3698, 0.7759], ["Cl", "8f", 0.1714, 0.1178, 0.2872], ["Cl", "8f", 0.2051, 0.3417, 0.0863], ["Cl", "8f", 0.211, 0.0861, 0.5784]], "relaxed_in": "r²SCAN+rVV10", "starting_structure": "a measured one from the Crystallography Open Database"}, "ground_state": {"method": "r²SCAN+rVV10", "program": "our DFT code", "energy_above_hull_meV_per_atom": 0, "magnetic_order": "none"}, "notes_on_the_results": {"notes": ["Part of Al 3p lies far down, among the s bands, which pull its lower mark down to −15.3 eV, and can pull its centre too, which comes out at −8.85 eV, so neither is given as a value.", "Part of Sb 5p lies far down, among the s bands, which pull its lower mark down to −8.9 eV, and can pull its centre too, which comes out at −3.32 eV, so neither is given as a value.", "The remaining notes are on the crystal's structure and ground state.", "The ground state's band edges weren't searched for again with spin–orbit coupling, so its gap with that may be too wide.", "At its size, the gap in r²SCAN+rVV10 is typically 20 to 40% too narrow, by our tests, and can be under half the real one."]}, "run_times": {"this_property": ["Our DFT code, r²SCAN+rVV10 single point with density of states (40 atoms, 48 k-points, 245-point k-mesh for the density of states): 4.8 min on 16 vCPUs (AMD EPYC)."]}}